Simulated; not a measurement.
{"formula": "Y5AgSi2", "space_group": "I4/mcm", "property": "relaxed structure and formation energy", "method": {"name": "r²SCAN", "program": "dft", "known_error": "On alloys and other crystals with few anions or none in our tests, it missed measured formation enthalpies by 0.05 eV per atom and volumes by 1.5% on average. Its competing phases and elements may have used any of our builds. Put on one zero, their energies agreed within 0.13 meV per atom in nine of ten, but about one magnetic run in fifty ended in another state."}, "notes": ["A learned potential took the relaxation's first steps, and DFT finished it. No distortion of lower symmetry was looked for, except any that an order of spins or orbitals brings, so the crystal may be unstable against one.", "The hull is built from a list of measured and predicted phases of these elements, in the same method. Most of those were relaxed by a learned potential and then loosely by DFT, which in a few left the potential's cell as it was.", "In our tests the cohesive energies of 22 transition metals missed by 0.4 eV per atom on average, and a compound carries its elements' errors in proportion.", "The states at the Fermi level are averaged over about 0.1 eV.", "A label such as Y1 counts that element's sites, in the structure's order.", "The formation energy is relative to hcp Y (ferromagnetic in r²SCAN, unlike the real metal; the moments lower that metal by about 40 meV per Y atom), fcc Ag and diamond Si.", "Our list of phases has no other structure of this formula, so none was compared."], "structure": {"cell": {"a": 7.505, "c": 14.39}, "sites": [["Y", "4c", 0, 0, 0], ["Y", "16l", 0.1715, 0.6715, 0.1405], ["Ag", "4a", 0, 0, 0.25], ["Si", "8h", 0.3775, 0.8775, 0]], "relaxed_in": "r²SCAN", "before_relaxation": {"source": "a calculated one from the Alexandria database", "space_group": "I4/mcm", "cell": {"a": 7.504, "c": 14.418}, "sites": [["Y", "4c", 0, 0, 0], ["Y", "16l", 0.1711, 0.6711, 0.14], ["Ag", "4a", 0, 0, 0.25], ["Si", "8h", 0.3771, 0.8771, 0]]}}, "values": {"formation_energy_eV_per_atom": -0.569, "energy_above_hull_meV_per_atom": 35, "cohesive_energy_eV_per_atom": 4.67, "band_gap_eV": 0.0, "states_at_fermi_level_per_eV_per_atom": 0.61, "unenhanced_sommerfeld_coefficient_mJ_per_K2_per_mol_of_atoms": 1.44, "density_g_per_cm3": 4.99, "volume_Å3_per_atom": 25.33, "magnetic_order": "none", "dimensions_of_bonding": 3, "is_polar": false, "nearest_neighbours_Å": {"Si–Si": 2.6, "Y–Si": 2.98, "Y–Ag": 3.2}, "neighbours": {"Y1": "4 Si at 2.98 Å, 8 Y at 3.44 Å and 2 Ag at 3.60 Å", "Y2": "3 Si (1 at 2.98 and 2 at 3.02 Å), 2 Ag at 3.20 Å and 4 Y (2 at 3.44, 1 at 3.56 and 1 at 3.64 Å)", "Ag": "10 Y (8 at 3.20 and 2 at 3.60 Å)", "Si": "1 Si at 2.60 Å and 8 Y (4 at 2.98 and 4 at 3.02 Å)"}, "lowest_mixture_of_other_formulas": [{"formula": "Y5Si3", "space_group": "P6_3/mcm", "share_of_atoms": 0.667, "formation_energy_eV_per_atom": -0.784, "structure_is_from": "the Materials Project"}, {"formula": "Y2Ag", "space_group": "Pnma", "share_of_atoms": 0.25, "formation_energy_eV_per_atom": -0.221, "structure_is_by_analogy": true}, {"formula": "YAg", "space_group": "Pm-3m", "share_of_atoms": 0.083, "formation_energy_eV_per_atom": -0.323, "structure_is_from": "the Materials Project"}], "energy_above_that_mixture_meV_per_atom": 35}, "notes_on_the_results": {"notes": ["The relaxed crystal is itself among the listed phases, one from Alexandria.", "No lower state came from starting with parallel spins."]}, "run_times": {"relaxation_and_ground_state": ["The learned potential PET-MAD, first guess at the structure, which DFT may not use (16 atoms): 10 s on 4 vCPUs (AMD EPYC).", "r²SCAN single point, 5 runs (16 atoms): from 8 s (75 k-points, light settings) to 27 s (245 k-points) on 4 vCPUs (AMD EPYC), summing to 99 s.", "r²SCAN relaxation (16 atoms, 5×5×5 k-mesh, 5 steps): 15 s on 16 vCPUs (AMD EPYC).", "r²SCAN single point with band energies (16 atoms, 147 k-points, bands at 70 k-points): 19 s on 16 vCPUs (Intel Xeon).", "Together these used 16 vCPU-minutes."]}}